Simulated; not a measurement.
{"formula": "CsRb3I4", "space_group": "Cmmm", "property": "relaxed structure and formation energy", "method": {"name": "r²SCAN+rVV10", "program": "our DFT code"}, "notes": ["A learned potential took the relaxation's first steps, and DFT finished it. No distortion of lower symmetry was looked for, except any that an order of spins or orbitals brings, so the crystal may be unstable against one.", "The values with spin–orbit coupling rest on a further run, with no atom moved. All the others leave it out. In our tests on six compounds, our DFT code and VASP differed by 0.01 eV per atom on average in the coupling's effect on the formation energy.", "The hull is built from a list of measured and predicted phases of these elements, in the same method. Most of those were relaxed by a learned potential and then loosely by DFT, which in a few left the potential's cell as it was.", "A label such as Rb1 counts that element's sites, in the structure's order.", "The formation energy is relative to bcc Cs, bcc Rb and solid I₂.", "Our list of phases has no other structure of this formula, so none was compared.", "The gap of a halide in r²SCAN+rVV10 is typically 25 to 35% too narrow, by our tests.", "With spin–orbit coupling a gap in r²SCAN+rVV10 is usually too narrow, so it needn't be nearer the real one than the gap without."], "structure": {"cell": {"a": 10.48, "b": 14.8, "c": 5.225}, "sites": [["Cs", "2a", 0, 0, 0], ["Rb", "2b", 0.5, 0, 0], ["Rb", "4f", 0.25, 0.25, 0.5], ["I", "4h", 0.2601, 0, 0.5], ["I", "4i", 0, 0.2549, 0]], "relaxed_in": "r²SCAN+rVV10", "before_relaxation": {"source": "a calculated one from the Alexandria database", "space_group": "Cmmm", "cell": {"a": 10.726, "b": 15.125, "c": 5.332}, "sites": [["Cs", "2a", 0, 0, 0], ["Rb", "2b", 0.5, 0, 0], ["Rb", "4f", 0.25, 0.25, 0.5], ["I", "4h", 0.2592, 0, 0.5], ["I", "4i", 0, 0.2542, 0]]}}, "values": {"formation_energy_eV_per_atom": -1.72, "energy_above_hull_meV_per_atom": 13, "cohesive_energy_eV_per_atom": 2.86, "band_gap_eV": 4.4, "gap_is_direct": true, "least_direct_gap_eV": 4.4, "density_g_per_cm3": 3.68, "volume_Å3_per_atom": 50.66, "magnetic_order": "none", "formation_energy_with_spin_orbit_eV_per_atom": -1.706, "band_gap_with_spin_orbit_eV": 4.09, "least_direct_gap_with_spin_orbit_eV": 4.09, "dimensions_of_bonding": 3, "is_polar": false, "nearest_neighbours_Å": {"Rb–I": 3.63, "Cs–I": 3.77}, "neighbours": {"Cs": "6 I (2 at 3.77 and 4 at 3.78 Å) [CsI₆ octahedron]", "Rb1": "6 I at 3.63 Å [RbI₆ octahedron]", "Rb2": "6 I at 3.70 Å [RbI₆ octahedron]", "I1": "4 Rb (2 at 3.63 and 2 at 3.70 Å) and 2 Cs at 3.78 Å", "I2": "5 Rb (1 at 3.63 and 4 at 3.70 Å) and 1 Cs at 3.77 Å"}, "lowest_mixture_of_other_formulas": [{"formula": "RbI", "space_group": "Fm-3m", "share_of_atoms": 0.75, "formation_energy_eV_per_atom": -1.71, "structure_is_from": "the Materials Project"}, {"formula": "CsI", "space_group": "Pm-3m", "share_of_atoms": 0.25, "formation_energy_eV_per_atom": -1.802, "structure_is_from": "the Materials Project"}], "energy_above_that_mixture_meV_per_atom": 13}, "notes_on_the_results": {"notes": ["The relaxed crystal is itself among the listed phases, one from Alexandria.", "No moments survive from a start with parallel spins.", "The band gap is direct, at Γ."], "on_the_method": {"known_error": "On compounds with a large volume per atom in our tests, it missed measured formation enthalpies by 0.06 eV per atom and volumes by 1.7% on average. Its competing phases and elements may have used any of our builds. Put on one zero, their energies agreed within 0.13 meV per atom in nine of ten, but about one magnetic run in fifty ended in another state."}}, "run_times": {"relaxation_and_ground_state": ["The learned potential PET-MAD, first guess at the structure, which DFT may not use (8 atoms): 14 s on 4 vCPUs (AMD EPYC).", "Our DFT code, r²SCAN+rVV10 single point, 2 runs (8 atoms): 10 s (16 k-points) and 22 s (32 k-points, spin-polarised) on 4 vCPUs (Intel Xeon).", "Our DFT code, r²SCAN+rVV10 relaxation (8 atoms, 32 k-points, 5 steps): 40 s on 4 vCPUs (Intel Xeon).", "Our DFT code, r²SCAN+rVV10 relaxation (8 atoms, 96 k-points, 2 steps): 7 s on 16 vCPUs (AMD EPYC).", "Our DFT code, r²SCAN+rVV10 single point with band energies (8 atoms, 32 k-points, bands at 52 k-points): 10 s on 16 vCPUs (Intel Xeon).", "Our DFT code, r²SCAN+rVV10 single point with band energies (8 atoms, 32 k-points, bands at 4 k-points): 18 s on 4 vCPUs (Intel Xeon).", "Our DFT code, r²SCAN+rVV10+SOC single point with band energies, 2 runs (8 atoms, 16 k-points): 7 s (with a search for the band edges over many further k-points) and 9 s (bands at 9 k-points) on 16 vCPUs (AMD EPYC).", "Together these used 16 vCPU-minutes."]}}